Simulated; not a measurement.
{"formula": "CoRhPt", "space_group": "I4mm", "property": "orbital make-up of the electronic states", "method": {"name": "r²SCAN, with Löwdin's projections of the states", "program": "our DFT code", "known_error": "In our tests on 61 crystals, our DFT code and VASP agreed within 0.05 eV on a centre and 1 point on a share nine times in ten, but another choice of orbitals often changes a share by 10 to 60% of itself, and typically moves a centre by 0.1 eV, or by 0.3 for an early metal's d and 0.7 for a metal's p."}, "notes": ["Our DFT code projects the states on free atoms' orbitals, made orthogonal by Löwdin's method, and our own script averages over energy, so counts and shares are approximate.", "A shell's centre is the mean energy of the middle 80% of its filled states, over all its element's atoms, and its marks are the means around their 10% and 90% points. Its count includes its share of the bonds, so a formally empty shell has one too.", "Energies are from the Fermi level, and states are counted down to −12 eV. A shell may have gaps between its marks, so its centre is a mean and needn't be a level. Weight in a distant band can pull a mark far out, and the centre too.", "Densities of states are of both spins, and are converged to about 5%, except beside narrow peaks and in dips. Those at the Fermi level are averaged over about 0.1 eV, so beside a steep edge they take in its tail.", "The rest of the states lies in shells that aren't named, such as most elements' outer s, or in no orbital, as between the atoms. Most metals' empty p shells aren't projected on, so their neighbours' counts and shares take in part of that weight.", "These states are calculated without spin–orbit coupling, which would split Pt 5d.", "The remaining notes are on the crystal's structure and ground state.", "r²SCAN puts the magnetic metals Cr, Fe and Co too low in energy beside many of their compounds, so one that has been made can seem unstable, most of all where that element is among its competing phases.", "The magnetic orders were compared without spin–orbit coupling, which is strong on Rh, and can change which is lowest.", "r²SCAN can give a metal moments that are too large, or that the real one lacks, and can choose the wrong order."], "structure": {"cell": {"a": 2.705, "c": 11.132}, "sites": [["Co", "2a", 0, 0, 0], ["Rh", "2a", 0, 0, 0.3479], ["Pt", "2a", 0, 0, 0.6635]], "relaxed_in": "r²SCAN", "starting_structure": "a calculated one from the Alexandria database"}, "values": {"filled_shells": {"Co 3d": {"electrons_per_atom": 7.6, "centre_eV": -3.09, "lower_mark_eV": -5.3, "upper_mark_eV": -0.8}, "Rh 4d": {"electrons_per_atom": 8.3, "centre_eV": -2.83, "lower_mark_eV": -5.4, "upper_mark_eV": -0.7}, "Pt 5d": {"electrons_per_atom": 9.0, "centre_eV": -3.66, "lower_mark_eV": -6.0, "upper_mark_eV": -1.0}}, "states_at_the_fermi_level_per_eV_per_atom": 0.64, "mean_states_per_eV_per_atom_in_ranges_from_the_fermi_level": {"−1.5 to 0 eV": 1.29, "−0.3 to 0 eV": 0.69, "0 to 0.3 eV": 0.86, "0 to 1.5 eV": 0.95}, "shares_at_the_fermi_level_percent": {"Co 3d": 34, "Rh 4d": 34, "Pt 5d": 21, "the rest": 12}, "states_at_the_fermi_level_per_eV_per_atom_of_its_element": {"Co 3d": 0.65, "Rh 4d": 0.65, "Pt 5d": 0.39}}, "ground_state": {"method": "r²SCAN", "program": "our DFT code", "energy_above_hull_meV_per_atom": 21, "magnetic_order": "ferromagnetic"}, "notes_on_the_results": {"notes": ["Within 1.5 eV of the Fermi level the density of states, per eV and atom and averaged over about 0.1 eV, is highest (1.68) at −0.80 eV. Within 1.5 eV of the Fermi level it is lowest (0.34) at the upper end of that range."]}, "run_times": {"this_property": ["Our DFT code, r²SCAN single point with density of states (3 atoms, 13×13×13 k-mesh, 25×25×25 k-mesh for the density of states, spin-polarised): 34 s on 16 vCPUs (AMD EPYC)."]}}